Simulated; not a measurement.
{"formula": "Ca4Sb2O", "space_group": "I4/mmm", "property": "lattice thermal conductivity", "of": {"temperature_K": 600}, "method": {"name": "the phonons' Boltzmann equation with three-phonon, four-phonon and isotope scattering, and wave-like tunnelling between branches, on forces from r²SCAN+rVV10", "program": "The DFT code, phono3py 4.13 and FourPhonon 1.3, with our own scripts for the force constants", "known_error": "In our tests near 300 K, some in PBEsol, crystals that were too anharmonic for this method or had imaginary modes came out at 0.3 to 4 times the measured value."}, "notes": ["An element's sites are numbered in the order in which the structure lists them.", "Wavevectors q are in the reciprocal axes of the conventional cell.", "The values leave out spin–orbit coupling.", "The remaining notes are on the crystal's structure and ground state.", "The gap in r²SCAN+rVV10 is typically 20 to 30% too narrow, by our tests.", "With spin–orbit coupling a gap in r²SCAN+rVV10 is usually too narrow, so it needn't be nearer the real one than the gap without."], "caution": "Some of these results are doubtful; see the notes after them.", "structure": {"cell": {"a": 4.668, "c": 16.212}, "sites": [["Ca", "4c", 0, 0.5, 0], ["Ca", "4e", 0, 0, 0.1651], ["Sb", "4e", 0, 0, 0.3607], ["O", "2a", 0, 0, 0]], "relaxed_in": "r²SCAN+rVV10", "starting_structure": "a measured one from the Crystallography Open Database"}, "values": {"conductivity_W_per_m_K": null}, "ground_state": {"method": "r²SCAN+rVV10", "program": "dft", "energy_above_hull_meV_per_atom": 0, "magnetic_order": "none"}, "notes_on_the_results": {"notes": ["The conductivity isn't settled, since at 600 K the calculated widths of its phonons are on average 35.2% of their frequencies, counting none as over 100%, and we trust this perturbation theory only up to 8%. Without four-phonon scattering, whose calculated rates are unsure once they are so high, the mean width would be 11.9%. The fitted force constants give no imaginary phonon.", "The solution itself came to 0.77 W/(m K), as a mean over directions. That and the figures below may be far off, and count as no values. In our tests, crystals that were too anharmonic mostly came out at 0.4 to 0.9 times their measured conductivities, but CuI at 4 times. The force constants were fitted to the forces in 98 randomly displaced supercells, with Born charges found by perturbation theory with r²SCAN.", "By direction, the solution came to 0.91 W/(m K) in the plane of a and b, and 0.49 along c.", "The heat capacity is 1.61 MJ/(m³ K). In displacements as large as classical thermal motion's, the cubic forces are 22% of the harmonic ones. The strongest bonds set that figure, which says little of a loosely held atom. Over all the modes, most of which carry little heat, the phonons' widths are on average 35.2% of their frequencies, and would be 11.9% without four-phonon scattering. Four-phonon collisions make 35% of the scattering of those that carry the heat.", "Half of the heat is carried by phonons below 80 cm⁻¹, and nine tenths below 289, in a spectrum that reaches 430. Half is carried by free paths of over 3.4 nm, in modes that hold 1.4% of the heat capacity. Half is carried by phonons that are faster than 2.5 km/s, and half by those that live longer than 2.0 ps. These medians follow whichever modes still carry the heat, so more scattering can raise them.", "By frequency, in steps of 50 cm⁻¹ from zero, the shares of the heat are 39, 25, 5, 8, 10, 5 and 4%, with 4% above 350. By branch, counted from the lowest at each wavevector, the first 6 carry 7, 36, 12, 6, 4 and 0%, and the other 15 together 35%.", "These are the 8 modes with the largest shares of the heat on this mesh of 1,690 wavevectors, each with its number of equivalent wavevectors, its frequency, speed and lifetime, and their joint share: branch 2 at q = (1/13, 1/13, 1/5), ×8, 28 cm⁻¹, 3.0 km/s, 18 ps, 4.9%; branch 2 at q = (1/13, 0, 1/5), ×8, 22 cm⁻¹, 3.1 km/s, 14 ps, 4.6%; branch 2 at q = (1/13, 1/13, 0), ×4, 25 cm⁻¹, 3.1 km/s, 21 ps, 3.4%; branch 2 at q = (1/13, 0, 0), ×4, 19 cm⁻¹, 3.4 km/s, 14 ps, 3.2%; branch 3 at q = (1/13, 0, 0), ×4, 29 cm⁻¹, 5.1 km/s, 5.9 ps, 3.2%; branch 3 at q = (1/13, 0, 1/5), ×8, 34 cm⁻¹, 4.8 km/s, 3.1 ps, 2.3%; branch 1 at q = (0, 0, 1/5), ×2, 12 cm⁻¹, 2.8 km/s, 44 ps, 2.3%; branch 2 at q = (0, 0, 1/5), ×2, 12 cm⁻¹, 2.8 km/s, 44 ps, 2.3%. The modes nearest Γ also stand for the longer waves that the mesh misses, so their shares, and those of the lowest frequencies, depend on the mesh. The four-phonon rates are sampled at random, so the lifetime and share of a mode that is scattered mostly that way can be far off.", "It would be 127% higher without four-phonon scattering, the same with one isotope of each element, and 5% higher by relaxation times. The rise without four-phonon scattering is more than those collisions' share suggests, partly since it rests on modes with little other scattering, which are sampled coarsely. Tunnelling between modes gives 28% of it, or 0.21 W/(m K), which is left out of the shares of the heat above. Our own correction for the longest sound waves, which phono3py's mesh samples poorly, gives 7% of the conductivity. In grains of 100 nm, whose walls scatter every phonon, it is 0.69 W/(m K), or 90% as much. Of the heat in those grains, tunnelling aside, half is carried below 89 cm⁻¹ and nine tenths below 299, and the lowest three branches carry 48%. With the bulk crystal's tunnelling, the conductivity within such a grain is 0.83 W/(m K) along a, 0.83 along b and 0.41 along c. Tunnelling isn't calculated again for the mean values without four-phonon scattering, with one isotope of each element and in grains, but is held at 0.21 W/(m K).", "By the fitted force constants, the lowest optical mode at Γ is 84 cm⁻¹, moving the atoms mostly perpendicular to c, with 88% of its kinetic energy on Sb and 12% on Ca (12% on Ca2); and the lowest mode of the waves that double the cell, at the zone-boundary point q = (0, 0, 1), is 42 cm⁻¹, moving the atoms mostly perpendicular to c, with 63% of its kinetic energy on Sb and 33% on Ca (20% on Ca1 and 14% on Ca2).", "At 600 K its phonons are strongly damped. Heat then also shifts their frequencies, which is left out, and can change the value by a third or more.", "A separate calculation of its harmonic spectrum, by frozen waves, found no imaginary mode at its own wavevectors."]}, "run_times": {"this_property": ["Drawing of randomly displaced supercells: 1 s on 4 vCPUs (AMD EPYC).", "r²SCAN+rVV10 single point, 60 runs: from 6 s (35 atoms, 6 k-points) to 33 s (35 atoms, 3×3×3 k-mesh) on 16 vCPUs (AMD EPYC), summing to 12 min.", "r²SCAN+rVV10 single point, 42 runs: from 15 s (21 atoms, 12 k-points) to 35 s (28 atoms, 8 k-points) on 4 vCPUs (AMD EPYC), summing to 16 min.", "r²SCAN DFPT permittivity and Born charges with their ground state (7 atoms, 100 k-points, 600-point k-mesh for the density and further k-points of its own for the field's response): 87 s on 4 vCPUs (Intel Xeon Platinum 8259CL).", "phono3py and FourPhonon, phonon Boltzmann transport with three-phonon scattering and randomly sampled four-phonon processes, after a fit of force constants to given forces (7 atoms, 1,690 three-phonon q-points): 4.5 min on 16 vCPUs (AMD EPYC).", "Together these used 5.5 vCPU-hours."]}}